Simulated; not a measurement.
{"material": "perovskite KNbO₃, as a (110) film at +2% biaxial strain", "wanted": "its permittivity, soft modes and gap, as a capacitor's dielectric", "series": ["perovskite KNbO₃, as a (hkl) film at +2% biaxial strain: the film's plane changes", "perovskite KMO₃, as a (110) film at +2% biaxial strain: M changes", "perovskite KNbO₃, as a (110) film under biaxial strain: the strain changes"], "method": "Plane-wave PAW DFT in VASP 6.6.1 (a patched build, r10), at 0 K and without spin, in a neutral periodic cell, K₄Nb₄O₁₂. It has a cutoff of 600 eV, mostly the GW potentials, a correction for Pulay stress, and 16 k-points, moved a quarter of a step off Γ. The learned potential PET-MAD searched for distortions from 34 shaken starts, in 2 orientations, and PBEsol relaxed its lowest 3 minima and went on from the lowest. Each functional relaxed the atoms and the lattice itself, and went on downhill wherever a vibration at Γ was unstable, alone or with a strain, whose stiffness was taken from the learned potential. So only distortions with this cell's period were tried. PBEsol then relaxed the cell again from the forms into which a field of 1 MV/cm, in any functional, had switched it while storing under a quarter of its work. The forms that the field gave in the LDA were also relaxed in their own functional. None ended in another form of this phase that was clearly lower. The film is a bulk cell with no surfaces, which can stretch and shear out of its plane. Its strain is counted from the stress-free cell's lattice in the same functional, made cubic at its own volume, and is positive in tension. Force constants are by central differences: along all 57 directions in PBEsol, and along the soft and polar ones (12 in r²SCAN+rVV10 and 14 in the LDA) in the others, with PBEsol's between the rest. Optical permittivities and Born charges are by perturbation theory, which VASP doesn't have for meta-GGAs. So each permittivity that is labelled r²SCAN+rVV10 has that functional's structure and forces, but PBEsol's optical part and Born charges on that structure. For fields of 1 MV/cm, the atoms are relaxed at fixed strain under the field's forces on their zero-field Born charges, with the symmetry that the field leaves. Gaps are on a finer mesh through Γ. A hybrid's is for the r²SCAN+rVV10 structure, as PBEsol's gap there plus the hybrid's change from it on a coarse mesh. The dielectric-dependent hybrid is PBE0 with its share of exact exchange set to 1 over PBEsol's mean optical permittivity there.", "definitions": "Permittivities are relative and at fixed strain, for one domain with classical ions at 0 K, and have no part from moving walls, hopping defects or carriers. a, b and c are the conventional axes of the ideal perovskite structure, as this cell deforms them. Where it shears them, values along a, b and c are along the three perpendicular directions that lie nearest to them. A mean is a third of the trace. A numerical range is for every force constant being 0.1 eV/Å² stiffer or softer, and a permittivity is given as over a value where a direction that carries a dipole is too flat to resolve. The permittivity between two fields is the change in electric displacement over the change in field, each applied to the relaxed cell. An axis's soft mode is the lowest transverse vibration that gives at least a tenth of the ions' permittivity along it, or else the one that gives most. Where several give about a tenth, a slight change in the forces can change which that is. Even with no strain, a film's plane can split equal vibrations, and so their share. A negative frequency is an imaginary one. A polar distortion is one that allows a polarisation which the ions on their ideal sites wouldn't, and may be only a dopant's off-centring. Shifts are from the nearest ideal sites, less the anions' mean shift. Their polarisation has no part from the electrons, and includes that of the atoms that move around a dopant or vacancy, which isn't ferroelectricity. Space groups hold within 0.012 Å, and coordinations are Hoppe's effective ones. A cell's framework is the bonds of the cations on Nb's sites, up to 1.3 times each one's mean length. The cell counts as its phase while it keeps most of the ideal framework's bonds, gains few others, and keeps roughly its shape, so it may be tilted, distorted, or rebuilt around a dopant.", "known_errors": ["Against measurements, where the first method is judged by marks that were set beforehand. In these checks alone, a cell with any polar distortion counts as having a 1/ε of 0, since none of the measured crystals is ferroelectric.", "1/ε of titanates and KTaO₃ at room temperature, in r²SCAN+rVV10, PBEsol and the LDA: 5 values are off by a mean 46%, 61% and 32%, or with signs −43%, −61% and −12% (mark 20%). That misses. Scored again afterwards, with each polar cell's own permittivity: 5 values are off by a mean 36%, 42% and 32%, or with signs −33%, −41% and −12%.", "1/ε of rutile, titanates and BaZrO₃ under 50 K, in r²SCAN+rVV10, PBEsol and the LDA: 6 values are off by a mean 32%, 49% and 31%, or with signs −27%, −49% and −2.7% (mark 20%). That misses.", "1/ε between undoped oxides or their axes, in r²SCAN+rVV10, PBEsol and the LDA: 20 changes are off by 23%, 24% and 26% of their mean size (mark 50%); the sign is right in 20, 20 and 20 of 20 (mark 80%). That passes. Scored again afterwards, with each polar cell's own permittivity: 20 changes are off by 24%, 26% and 26% of their mean size; the sign is right in 20, 19 and 20 of 20.", "Whether a crystal, alloy or strained film is ferroelectric when cold, in r²SCAN+rVV10, PBEsol and the LDA: it's right in 17, 15 and 17 of 19 (mark 80%). That passes.", "Anatase's soft mode under strain, with no measurement on strained rutile, in r²SCAN+rVV10, PBEsol and the LDA: 3 changes are off by 113%, 121% and 62% of their mean size (mark 50%); the sign is right in 3, 3 and 3 of 3 (mark 100%). That misses.", "SrTiO₃'s permittivity between ±1 MV/cm at room temperature, from a fit that is probably extrapolated, and which of two directions in rutile a field lowers more, in r²SCAN+rVV10, PBEsol and the LDA: 1 value is off by 39%, 54% and 17%, or with signs 39%, 54% and 17% (mark 30%); the sign is right in 1, 1 and 1 of 1 (mark 100%). That misses.", "Undoped oxides' soft modes at room temperature, in r²SCAN+rVV10, PBEsol and the LDA: 11 values are off by a mean 17%, 27% and 15%, or with signs −14%, −27% and −9% (mark 15%). That misses.", "Lattice constants from rutile to RuO₂, IrO₂ and SnO₂, in r²SCAN+rVV10, PBEsol and the LDA: 6 changes are off by 10%, 17% and 16% of their mean size (mark 20%); the sign is right in 6, 6 and 6 of 6 (mark 100%). That passes.", "Undoped oxides' lattice constants at room temperature, in r²SCAN+rVV10, PBEsol and the LDA: 12 values are off by a mean 0.2%, 0.3% and 1.2%, or with signs −0.2%, −0.3% and −1.2% (mark 0.5%). That passes.", "Undoped oxides' optical permittivity, which for the first method is PBEsol's on its structure, in r²SCAN+rVV10, PBEsol and the LDA: 7 values are off by a mean 15%, 16% and 15%, or with signs 15%, 16% and 15% (mark 10%). That misses.", "Undoped oxides' gaps, mostly optical ones, in HSE06, the dielectric-dependent hybrid, r²SCAN+rVV10, PBEsol and the LDA: 18 values are off by a mean 8%, 6%, 29%, 42% and 40%, or with signs −2.6%, 3.0%, −29%, −42% and −40% (mark 10%); 11 changes are off by 38%, 20%, 38%, 48% and 43% of their mean size (mark 50%); the sign is right in 10, 11, 10, 9 and 10 of 11 (mark 80%). That passes.", "A ferroelectric cell's permittivity is that of one frozen domain. So a dopant or strain that makes it more polar can lower it here, and yet raise it at room temperature, by bringing the Curie point nearer. No such permittivity has a check against measurements.", "A finer k-mesh moved a soft mode's force constant by up to 0.1 eV/Å² in rutile, anatase and SrTiO₃, which is about 3% of a permittivity of 100, and 30% of one of 1,000. Equivalent axes can differ by as much. Four cases were repeated whole on finer meshes, which moved their gaps by under 1%.", "In the first 63 repeats in Quantum ESPRESSO, with other potentials, PBEsol's 1/ε differed by a median 3%. Soft crystals differed more: KTaO₃'s permittivity was about 330 here and 2,500 there, and BaO's 109 and 75.", "The learned potential slightly favours polar forms. Of the first 135 cells that were searched again from another seed, two ended lower, by 1 and 4 meV per formula unit. "], "doubts": ["Some of these results are doubtful; see the notes after them."], "static_permittivity_normal_to_the_film": {"r²SCAN+rVV10": 41.4, "PBEsol": 45.4, "LDA": 90.9}, "static_permittivity_along_a_b_c": {"r²SCAN+rVV10": [37.8, 37.8, 20.9], "PBEsol": [37.4, 46.6, 21.9], "LDA": [85.7, 85.7, 26.9]}, "mean_static_permittivity": {"r²SCAN+rVV10": 32.2, "PBEsol": 35.3, "LDA": 66.1}, "principal_static_permittivities": {"r²SCAN+rVV10": [17.7, 37.4, 41.4], "PBEsol": [19.0, 38.6, 48.3], "LDA": [24.3, 83.0, 90.9]}, "optical_permittivity_along_a_b_c": {"PBEsol on the r²SCAN+rVV10 structure": [5.39, 5.39, 4.99], "PBEsol": [5.4, 5.48, 5.02], "LDA": [5.8, 5.8, 5.24]}, "normal to the film": {"static_permittivity's_numerical_range": {"r²SCAN+rVV10": [40.9, 41.9], "PBEsol": [44.8, 46.1], "LDA": [88.3, 93.7]}, "permittivity_between_fields_of_±1_MV_per_cm": {"r²SCAN+rVV10": 42.4, "PBEsol": 46.7, "LDA": 307}, "polarisation_gained_in_each_field_uC_per_cm2": {"r²SCAN+rVV10": [3.65, 3.68], "PBEsol": [3.84, 4.25], "LDA": [26.55, 27.62]}, "energy_stored_in_each_field_J_per_cm3": {"r²SCAN+rVV10": [1.84, 1.86], "PBEsol": [1.9, 2.2], "LDA": [4.79, 5.78]}}, "soft_mode_along_a_b_c_per_cm": {"r²SCAN+rVV10": [225, 225, 232], "PBEsol": [229, 209, 290], "LDA": [156, 156, 162]}, "its_share_of_the_ions'_permittivity": {"r²SCAN+rVV10": [0.45, 0.45, 0.16], "PBEsol": [0.72, 0.86, 0.56], "LDA": [0.5, 0.5, 0.12]}, "the_cell's_lowest_and_highest_optical_vibration_per_cm": {"PBEsol": [112, 868]}, "gap_eV": {"r²SCAN+rVV10": 2.65, "PBEsol": 2.19, "LDA": 1.87, "HSE06": 3.61, "dielectric-dependent hybrid": 3.86}, "dielectric-dependent_hybrid's_share_of_exact_exchange": 0.19, "space_group": {"r²SCAN+rVV10": "Cm, with a polar distortion", "PBEsol": "P1, with a polar distortion", "LDA": "Cm, with a polar distortion"}, "a_b_c_A": {"r²SCAN+rVV10": [4.023, 4.021, 4.087], "PBEsol": [4.025, 4.013, 4.085], "LDA": [3.973, 3.976, 4.043]}, "angles_deg": {"r²SCAN+rVV10": [90.0, 90.0, 91.9], "PBEsol": [90.0, 90.0, 91.9], "LDA": [90.0, 90.0, 92.0]}, "volume_per_formula_unit_A3": {"r²SCAN+rVV10": 66.07, "PBEsol": 65.94, "LDA": 63.83}, "mean_polar_shift_of_Nb_along_a_b_c_A": {"r²SCAN+rVV10": [-0.111, 0.109, -0.159], "PBEsol": [-0.113, 0.099, -0.157], "LDA": [-0.071, 0.075, -0.142]}, "polarisation_of_the_ions'_shifts_by_formal_charges_uC_per_cm2": {"r²SCAN+rVV10": 30.1, "PBEsol": 29.6, "LDA": 24.9}, "mean_angle_at_the_anions_that_join_octahedra_deg": {"r²SCAN+rVV10": 170.3, "PBEsol": 170.5, "LDA": 172.1}, "as_a_film": {"normal_along_a_b_c": [0.71, 0.71, 0.0], "mean_stress_in_the_plane_GPa": {"r²SCAN+rVV10": 4.6, "PBEsol": 4.3, "LDA": 5.2}, "energy_over_the_stress-free_cell_meV_per_formula_unit": {"r²SCAN+rVV10": 37.5, "PBEsol": 35.4, "LDA": 41.2}}, "what_explains_them_in_r²SCAN+rVV10": {"by_element": {"K": {"mean_bond_A": 2.849, "shortest_bond_A": 2.757, "coordination": 11.7, "largest_shift_A": 0.13, "mean_PBEsol_born_charge_along_a_b_c_e": [1.16, 1.16, 1.18]}, "Nb": {"mean_bond_A": 1.963, "shortest_bond_A": 1.871, "coordination": 5.0, "largest_shift_A": 0.22, "mean_PBEsol_born_charge_along_a_b_c_e": [7.83, 7.83, 6.98]}, "O": {"largest_shift_A": 0.03, "mean_PBEsol_born_charge_along_a_b_c_e": [-3.0, -3.0, -2.72]}}, "framework's_bonds": {"ideal": 24, "lost": 0, "new": 0}, "valence_edge": {"over_the_mean_potential_at_the_oxygen_cores_eV": 122.32, "elements'_shares": {"O": 1.0}}, "conduction_edge": {"over_the_mean_potential_at_the_oxygen_cores_eV": 124.96, "elements'_shares": {"Nb": 0.84, "O": 0.15}}}, "changes": {"from": "perovskite KNbO₃, as a (110) film at 0% biaxial strain", "1000 over the static permittivity normal to the film": {"r²SCAN+rVV10": -5.2, "PBEsol": -5.0, "LDA": -5.3, "methods_agree_on_the_sign": "yes"}, "1000 over the mean static permittivity": {"r²SCAN+rVV10": 6.9, "PBEsol": 5.9, "LDA": 1.6, "methods_agree_on_the_sign": "yes"}, "the permittivity between fields of ±1 MV/cm normal to the film": {"r²SCAN+rVV10": 8.0, "PBEsol": 9.3, "LDA": 236.1, "methods_agree_on_the_sign": "yes"}, "the gap, in eV": {"r²SCAN+rVV10": 0.04, "PBEsol": 0.04, "LDA": -0.06, "HSE06": 0.04, "dielectric-dependent hybrid": 0.11, "methods_agree_on_the_sign": "no"}}, "wholly_in_r²SCAN+rVV10": {"method": "The same structure and force constants, with r²SCAN+rVV10's own optical permittivity and Born charges, from finite fields on a k-mesh of their own. In tests in PBEsol, such meshes made the optical permittivity 2 to 3% too low.", "static_permittivity_along_a_b_c": [36.6, 36.6, 20.5], "optical_permittivity_along_a_b_c": [4.86, 4.86, 4.58]}, "r²SCAN+rVV10_structure": {"cell_A": [[4.022, -0.067, -4.087], [4.022, -0.067, 4.087], [0.13, -8.04, 0.0]], "fractional_positions": {"K": "0.0019 0.9909 0.4965; 0.0019 0.9909 0.9965; 0.5019 0.4909 0.4965; 0.5019 0.4909 0.9965", "Nb": "0.0039 0.4775 0.7409; 0.0039 0.4775 0.2409; 0.5039 0.9775 0.7409; 0.5039 0.9775 0.2409", "O": "0.9999 0.5101 0.5051; 0.9999 0.5101 0.0051; 0.2442 0.2612 0.7526; 0.4999 0.0101 0.5051; 0.2442 0.2612 0.2526; 0.4999 0.0101 0.0051; 0.2502 0.7603 0.7549; 0.2502 0.7603 0.2549; 0.7502 0.2603 0.7549; 0.7442 0.7612 0.7526; 0.7502 0.2603 0.2549; 0.7442 0.7612 0.2526"}}, "notes_on_the_results": {"doubts": ["The functionals differ more than twofold on the static permittivity normal to the film.", "The functionals end in different space groups, which adds to their differences.", "In the LDA a field of 1 MV/cm seems to switch the cell to another polarisation or form, so the permittivity between the fields includes that jump, and may not be reversible.", "In r²SCAN+rVV10, PBEsol and the LDA the cell is polar, so its permittivity may be a frozen ferroelectric's, and far from that at room temperature."]}, "run_times": ["a search with the learned potential PET-MAD, 2 runs (20 atoms): 92 to 110 s each on 16 vCPUs (AMD EPYC, Intel Xeon).", "PBEsol relaxation in VASP, 14 runs (20 atoms): 113 to 1,202 s each on 16 vCPUs (AMD EPYC, Intel Xeon).", "PBEsol forces on displaced atoms in VASP, 4 runs (20 atoms): 677 to 961 s each on 16 vCPUs (AMD EPYC).", "r²SCAN+rVV10 relaxation in VASP, 5 runs (20 atoms): 497 to 1,376 s each on 16 vCPUs (AMD EPYC, Intel Xeon).", "PBEsol permittivity and Born charges by perturbation theory in VASP, 4 runs (20 atoms): 581 to 769 s each on 16 vCPUs (AMD EPYC, Intel Xeon).", "r²SCAN+rVV10 forces on displaced atoms in VASP, 5 runs (20 atoms): 564 to 906 s each on 16 vCPUs (AMD EPYC).", "r²SCAN+rVV10 relaxation under constant forces in VASP, 4 runs (20 atoms): 735 to 1,046 s each on 16 vCPUs (AMD EPYC, Intel Xeon).", "PBEsol relaxation under constant forces in VASP, 4 runs (20 atoms): 197 to 232 s each on 16 vCPUs (AMD EPYC).", "LDA relaxation in VASP, 7 runs (20 atoms): 225 to 1,103 s each on 16 vCPUs (AMD EPYC, Intel Xeon).", "LDA forces on displaced atoms in VASP, 4 runs (20 atoms): 107 to 559 s each on 16 vCPUs (AMD EPYC, Intel Xeon).", "LDA permittivity and Born charges by perturbation theory in VASP, 2 runs (20 atoms): 476 to 540 s each on 16 vCPUs (AMD EPYC).", "LDA relaxation under constant forces in VASP, 4 runs (20 atoms): 206 to 641 s each on 16 vCPUs (AMD EPYC).", "r²SCAN+rVV10 levels on a fine mesh in VASP (20 atoms): 515 s on 16 vCPUs (AMD EPYC).", "PBEsol levels on a fine mesh in VASP, 3 runs (20 atoms): 161 to 246 s each on 16 vCPUs (AMD EPYC, Intel Xeon).", "LDA levels on a fine mesh in VASP (20 atoms): 179 s on 16 vCPUs (Intel Xeon).", "HSE06 single point in VASP, 2 runs (20 atoms): 318 to 338 s each on 32 vCPUs (AMD EPYC, Intel Xeon).", "dielectric-dependent hybrid single point in VASP (20 atoms): 398 s on 32 vCPUs (AMD EPYC).", "r²SCAN+rVV10 permittivity and Born charges in finite fields in VASP (20 atoms): 1,765 s on 32 vCPUs (Intel Xeon)."]}